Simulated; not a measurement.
{"title": "A matched pair for the selective deposition of Ru: RuO₄, with aniline as the inhibitor, on TiN(100) and on SiO₂", "precursor": "RuO₄ [ruthenium tetroxide]", "inhibitor": "aniline", "co-reactant": "H₂ [hydrogen]", "series": ["Selective deposition: each precursor, after aniline, on two surfaces. The first is bare TiN(100), and the second is amorphous SiO₂ with 4.1 OH per nm²", "Selective deposition: RuO₄ [ruthenium tetroxide], after each inhibitor, on two surfaces. The first is bare TiN(100), and the second is amorphous SiO₂ with 4.1 OH per nm²"], "method": "Plane-wave PAW DFT, on periodic slabs. Learned potentials quenched any glass and proposed the poses and paths, and r²SCAN+rVV10 refined the lowest, so it gives the structures, bond lengths and charges. The other functionals' energies are single points on those structures, with hybrids only where the slab has a gap. A lower pose or path may exist, and only a few sorts of first reaction were searched. On a layer those were up to three sorts at what is left of the surface, and one attack on the inhibitor.", "known_errors": "Such calculations failed our test of whether they predict a measured selectivity. A kinetic rule, which we fixed beforehand, turned their energies into a call of growth on one surface, on the other, or with no selectivity. It was right for 22 of 50 published cases (44%), where always saying “no selectivity” is right for 25. Of the 25 selective cases it got 6 and had 3 backwards, and it called 9 of the other 25 selective. Where all the functionals agreed it was right for 19 of 38. On 24 further cases it got 11, as does that same guess. This tests the slabs, the energies and that rule together, and says nothing of any one energy's accuracy. The simpler comparisons of rates that are given here weren't tested themselves, and neither they nor the methods' agreement should be read as a forecast of whether or where a film grows. Each surface is one small, ideal patch, which is taken to stay as it is. A rate is that of the most reactive site that was found, however scarce, so a face with few such sites can seem as reactive as one with many. Steps, grain boundaries, dirt, later reactions, the precursor's decomposition in the gas and the growth of nuclei are left out, so a ratio of first steps' rates isn't a film's selectivity. This method's transition states missed our check against measurements: r²SCAN+rVV10 put 18 of 19, mostly of small molecules on silicon and metals, lower against the gas than experiments do, and was off by 0.38 eV on average (76% of their mean size, or 3.7 decades in a rate at 250 °C), and rev-vdW-DF2 by 0.30 eV (59%). A second check judged r²SCAN+rVV10's mean errors by pass marks that we fixed beforehand. Its measurements are mostly of small molecules, and its desorptions mostly of weakly bound ones, near 200 K. The 55 free-energy barriers to desorption from metals were 22% off, mostly too high, which passes, but is no better than guessing one value for all (rev-vdW-DF2 was 30% off, mostly too low, and misses). Without Au and Ag r²SCAN+rVV10's error is 32%, which would miss. The 31 on bare oxides and graphite were 18% off, which passes (rev-vdW-DF2 was 29% off, and misses). The 20 prefactors of desorption were 1.5 decades off, mostly too high, which only just passes, but is no better than guessing one value for all. The 16 free-energy barriers to a first reaction on metals were 26% off, mostly too low, which misses (rev-vdW-DF2 was 26% off, mostly too low, and misses). The 14 free-energy barriers to a layer's decomposition on metals were 51% off, mostly too high, which misses, and is no better than guessing one value for all (rev-vdW-DF2 was 50% off, and misses). The worst was four times too high, in a perfect layer that left its fragments no free site, and 3 more layers gave no value. The 10 chances that a precursor reacts at a collision were 4.2 decades off, too high in 8, which misses, and is no better than guessing one value for all (rev-vdW-DF2 was 4.0 decades off, too high in 8, and misses). About half of those references are our estimates from the dose that saturates a face, whereas the calculation is for its best site. The 12 chances that H₂ or CH₄ reacts at a collision with a metal were 1.6 decades off, too high in 12, which passes (rev-vdW-DF2 was 1.0 decades off, too high in 10, and passes). The 43 full layers' densities were 27% off, which misses. On metals the outcome was right for 42 of 43 molecules that react on heating, and 18 of 27 that leave whole, which misses. Another 5 of its slowest cases hadn't ended. No rate was checked for a precursor of Mo, Ru or Hf, on a native oxide, or for any precursor on a layer. The SiO₂ slab isn't in its lowest form. The values here count from the slab as it was prepared, unless they say otherwise.", "definitions": "Energies are electronic ones, in eV, with no zero-point term. A binding energy, a top and a reaction energy count from the surface and the molecule apart, and are negative where they lie lower. A reaction's top is its highest saddle, or what stands in for one, and its products may lie higher still. Its barrier is that top above the whole molecule's bound state, as it's given. No barrier was searched between that state and the gas or a path's start, so the desorption barrier is taken as the binding's size. A reaction's values are those of the site where its path was followed, and its product may lie lower at another. A table of the fastest reaction's rates takes each method's own fastest at each temperature. But on a layer each reaction's way in from the gas was followed too, and gives the top where it's the harder step. A layer's loss counts from the intact layer, with any co-reactant apart. It's that of one of the better-held molecules, so a weaker one may go sooner, and the last ones later. A method that has no value for it is given r²SCAN+rVV10's in the fates. Those and the uptakes are a freshly dosed layer's, before any co-reactant. A star marks what is bound to the surface, and ·H a molecule or ligand that has taken up a hydrogen.", "rates": {"about": "Rates are by transition-state theory, from each named method's energies on r²SCAN+rVV10's structures, with a value for each temperature. The spread is the range of the methods' logarithms. rev-vdW-DF2 and optB88-vdW are close kin, so their agreement shows little. Gases are ideal, with their translation, rigid rotation, symmetry number and spin. Calculated vibrations are r²SCAN+rVV10's harmonic ones, of the whole molecule and of the surface's light atoms that it engages. A small imaginary one counts as real, and any under 50 cm⁻¹ is raised to that. Estimated vibrations come from a rule of ours, which turns a gas's rigid motions into soft vibrations and is fitted to calculated ones, so their prefactors are only typical ones. On 919 calculated states, most of them outside that fit, it misses the free energy's thermal part by 12% on average (about 13-fold in a rate at 280 °C), and by far more with bulky ligands, so it's shifted to match a like calculated state where there is one. Every site is taken to cover 0.2 nm², to match the calculated one, to ignore its neighbours and to trap each molecule that strikes it while it's empty. Desorption follows from that by detailed balance. “At once” marks a constant over kT/h, about 10¹³ s⁻¹, where this theory fails and no spread is given. A reaction's rate is how fast an unreacted site is converted for good, if that were its only reaction. A product can fall back until its by-product leaves, or until a further step uses it up, which is assumed to take a second. Only the time that a site spends unreacted is counted, so a rate can exceed that step's. A layer's group that leaves as a molecule counts as lost only once it's in the gas. An H atom that splits off an arriving molecule on a metal is assumed not to return. The rate includes the wait for a molecule, so it can't exceed the collisions, and methods that all reach that limit may still differ on the barrier. Tunnelling, other conformers and a weakly bound molecule's free gliding are left out, so the spread isn't the whole error. These are single steps on an ideal face, and not rates of growth.", "celsius": [150, 250, 350], "pressures_Pa": {"precursor": 10, "inhibitor": 100, "co-reactant": 100}}, "surfaces": {"TiN(100)": {"is": "bare TiN(100)", "work_function_eV": {"r²SCAN+rVV10": 2.79}}, "SiO₂": {"is": "amorphous SiO₂ with 4.1 OH per nm²", "note": "This is one patch of 1.5 nm² of one glass, whose sites differ from each other and from other patches'. It has strained small rings, and hollows about 5 Å deep.", "slab's_band_edges_from_the_vacuum_eV": {"r²SCAN+rVV10": {"highest_filled": -8.15, "lowest_empty": -1.93}, "HSE06-D3(BJ)": {"highest_filled": -9.09, "lowest_empty": -1.75}}}}, "precursor_on_the_clean_surfaces": {"TiN(100)": {"cell": "1.16 nm², 104 atoms before the gas, 3×3 k-points and 540 eV", "doubts": ["Some of these results are doubtful; see the notes after them."], "whole_molecule": {"held_by": "4 bonds between its O and the face's Ti and 1 bond between its Ru and the face's N", "shortest_distances_Å": {"its O to the face's Ti": 1.73, "its Ru to the face's N": 1.98}, "its_most_stretched_bond": "Ru–O, by 22%", "bader_charge_of_the_bound_molecule_e": -2.63, "binding_energy_eV": {"r²SCAN+rVV10": -8.75, "rev-vdW-DF2": -7.29, "optB88-vdW": -7.72, "spread": "1.46 eV (17%)"}, "vibrations": "calculated", "desorption": {"log10_prefactor_per_second_at_250_C": 17.5, "log10_rate_constant_per_second": {"r²SCAN+rVV10": [-85.8, -66.1, -52.7], "rev-vdW-DF2": [-68.4, -51.9, -40.8], "optB88-vdW": [-73.5, -56.1, -44.3], "spread": [17.4, 14.2, 11.9]}}}, "fastest_reaction_by_r²SCAN+rVV10_at_250_C": {"equation": "RuO₄ → RuO₂* + O* + O*, in which further bonds part too", "doubts": ["Some of these results are doubtful; see the notes after them."], "sort": "scission of its Ru–O bond", "lengths_at_its_top_Å": {"Ru–O, parting": 2.93}, "bader_charge_of_the_gas's_atoms_at_its_end_e": -3.13, "reaction_energy_eV": {"r²SCAN+rVV10": -7.85, "rev-vdW-DF2": -6.43, "optB88-vdW": -6.95, "spread": "1.42 eV (18%)"}, "vibrations": "calculated", "log10_prefactor_per_second_at_250_C": 12.9, "notes_on_the_results": {"doubts": ["By r²SCAN+rVV10 at 250 °C its product mostly falls back, so its rate rests on the assumed further step, and would be higher if that is quicker.", "One of its bonds parts where no saddle was located, so its saddle is that of another stage.", "Bonds other than its own changed too, and the energies include that."]}}, "notes_on_the_results": {"doubts": ["The bound molecule has a bond far longer than in the gas (Ru–O, by 22%), so it's only loosely called whole."]}}, "SiO₂": {"cell": "1.45 nm², 101 atoms before the gas, 1×1 k-points and 540 eV", "whole_molecule": {"held_by": "no bond or hydrogen bond, going by distances", "shortest_distances_Å": {"its Ru to the face's O": 3.24}, "bader_charge_of_the_bound_molecule_e": -0.02, "binding_energy_eV": {"r²SCAN+rVV10": -0.64, "rev-vdW-DF2": -0.49, "optB88-vdW": -0.7, "HSE06-D3(BJ)": -0.7, "ωB97M-V": -0.62, "spread": "0.21 eV (33%)"}, "vibrations": "calculated", "desorption": {"log10_prefactor_per_second_at_250_C": 15.2, "log10_rate_constant_per_second": {"r²SCAN+rVV10": [8.9, 10.1, 10.9], "rev-vdW-DF2": [10.6, 11.5, 12.1], "optB88-vdW": [8.2, 9.5, 10.4], "HSE06-D3(BJ)": [8.2, 9.6, 10.5], "ωB97M-V": [9.1, 10.3, 11.1], "spread": [2.4, 2.0, 1.7]}}}, "fastest_reaction_by_r²SCAN+rVV10_at_250_C": {"equation": "O–H* + RuO₄ → O–RuO₃(OH)*", "doubts": ["Some of these results are doubtful; see the notes after them."], "sort": "addition of the face's O–H to its oxo ligand", "lengths_at_its_top_Å": {"O–H, parting": 1.39, "H–O, forming": 1.07, "Ru–O, forming": 2.22}, "bader_charge_of_the_gas's_atoms_at_its_end_e": -0.1, "reaction_energy_eV": {"r²SCAN+rVV10": 0.51, "rev-vdW-DF2": 0.62, "optB88-vdW": 0.41, "HSE06-D3(BJ)": 0.64, "ωB97M-V": 0.67, "spread": "0.26 eV (51%)"}, "vibrations": "calculated", "log10_prefactor_per_second_at_250_C": 11.0, "notes_on_the_results": {"doubts": ["By r²SCAN+rVV10 at 250 °C its product mostly falls back, so its rate rests on the assumed further step, and would be higher if that is quicker."]}}}}, "inhibitor_on_the_clean_surfaces": {"TiN(100)": {"cell": "1.16 nm², 104 atoms before the gas, 3×3 k-points and 510 eV", "whole_molecule": {"held_by": "1 bond between its N and the face's Ti", "shortest_distances_Å": {"its N to the face's Ti": 2.37}, "bader_charge_of_the_bound_molecule_e": -0.05, "binding_energy_eV": {"r²SCAN+rVV10": -1.35, "rev-vdW-DF2": -1.16, "optB88-vdW": -1.31, "spread": "0.19 eV (14%)"}, "vibrations": "calculated", "desorption": {"log10_prefactor_per_second_at_250_C": 17.6, "log10_rate_constant_per_second": {"r²SCAN+rVV10": [2.8, 5.7, 7.6], "rev-vdW-DF2": [5.0, 7.5, 9.1], "optB88-vdW": [3.2, 6.0, 7.9], "spread": [2.2, 1.8, 1.5]}}}, "fastest_reaction_by_r²SCAN+rVV10_at_250_C": {"equation": "aniline → NHPh* + H*, by N–H scission, with the H going to the face's N", "doubts": ["Some of these results are doubtful; see the notes after them."], "sort": "scission of its N–H bond at the face's N", "lengths_at_its_top_Å": {"N–H, parting": 1.37, "H–N, forming": 1.25}, "bader_charge_of_the_gas's_atoms_at_its_end_e": -0.31, "reaction_energy_eV": {"r²SCAN+rVV10": -0.71, "rev-vdW-DF2": -0.42, "optB88-vdW": -0.57, "spread": "0.29 eV (41%)"}, "vibrations": "calculated and estimated", "log10_prefactor_per_second_at_250_C": 12.7, "notes_on_the_results": {"doubts": ["By r²SCAN+rVV10 at 250 °C its H could return within a second, so its rate holds only if that H is carried off."]}}, "other_reactions": [{"equation": "aniline → C₆H₆N* + H*, by C–H scission, on the face's metal atoms", "doubts": ["Some of these results are doubtful; see the notes after them."], "r²SCAN+rVV10": {"reaction_energy_eV": -0.55}, "notes_on_the_results": {"doubts": ["Its reaction energy is that of a lower form of the product, to which no way was calculated."]}}, {"equation": "aniline → C₆H₆N* + H*, by C–H scission, with the H going to the face's N", "r²SCAN+rVV10": {"reaction_energy_eV": -0.03}, "notes_on_the_results": {"doubts": ["At 250 °C its product mostly falls back."]}}]}, "SiO₂": {"cell": "1.45 nm², 101 atoms before the gas, 1×1 k-points and 540 eV", "whole_molecule": {"held_by": "1 hydrogen bond between its N and the face's H", "shortest_distances_Å": {"its N to the face's H": 1.73}, "bader_charge_of_the_bound_molecule_e": 0.11, "binding_energy_eV": {"r²SCAN+rVV10": -1.13, "rev-vdW-DF2": -1.03, "optB88-vdW": -1.3, "HSE06-D3(BJ)": -1.16, "ωB97M-V": -1.17, "spread": "0.27 eV (24%)"}, "vibrations": "calculated", "desorption": {"log10_prefactor_per_second_at_250_C": 17.4, "log10_rate_constant_per_second": {"r²SCAN+rVV10": [7.5, 9.0], "rev-vdW-DF2": [6.3, 8.5, 9.9], "optB88-vdW": [5.8, 7.7], "HSE06-D3(BJ)": [7.2, 8.8], "ωB97M-V": [7.1, 8.7]}}}, "fastest_reaction_by_r²SCAN+rVV10_at_250_C": {"equation": "OH* + aniline → NHPh* + H₂O", "doubts": ["Some of these results are doubtful; see the notes after them."], "sort": "condensation of its N–H with the face's O–H group", "lengths_at_its_top_Å": {"N–H, parting": 1.34, "O–H, parting": 1.34, "Si–N, forming": 1.85, "H–O, forming": 1.18}, "desorption_barrier_of_the_by_product_eV": {"r²SCAN+rVV10": 0.5, "rev-vdW-DF2": 0.38, "optB88-vdW": 0.46, "HSE06-D3(BJ)": 0.39, "ωB97M-V": 0.47, "spread": "0.12 eV (24%)"}, "vibrations": "calculated", "log10_prefactor_per_second_at_250_C": 11.8, "notes_on_the_results": {"doubts": ["An approximate top stands in for its transition state, so its rate is rough.", "Its top is a saddle that a separate search of ours found, and wasn't converged again here."]}}, "other_reactions": [{"equation": "aniline → NHPh* + H*, by N–H scission, opening one of the face's Si–O bonds", "r²SCAN+rVV10": {"reaction_energy_eV": -0.46}, "notes_on_the_results": {"doubts": ["At 250 °C its product mostly falls back."]}}]}}, "inhibitor_layers": {"TiN(100)": {"form": "a layer of C₆H₆N from aniline, held by N–Ti bonds (aniline → C₆H₆N* + ½ H₂)", "doubts": ["Some of these results are doubtful; see the notes after them."], "molecules_in_the_cell": 8, "height_Å": 6.5, "bonds_to_the_face": {"N–Ti": {"for_each_molecule": 1.0, "mean_Å": 1.97}}, "share_of_the_face_hidden_from_above": 0.92, "widest_opening_from_above_Å": 0.9, "widest_opening_with_one_missing_Å": 2.0, "energy_of_adding_the_first_eV": {"r²SCAN+rVV10": -1.27, "rev-vdW-DF2": -0.99, "optB88-vdW": -1.19, "spread": "0.28 eV (22%)"}, "loss_by_H₂": {"equation": "C₆H₆N* + H₂ → aniline + H*", "note": "In r²SCAN+rVV10 its top is crossed far faster than this, and the rate is set by the escape of what leaves.", "reaction_energy_with_the_by_product_adsorbed_eV": {"r²SCAN+rVV10": -0.02, "rev-vdW-DF2": 0.06, "optB88-vdW": 0.09, "spread": "0.11 eV"}, "reaction_energy_with_the_by_product_in_the_gas_eV": {"r²SCAN+rVV10": 1.66, "rev-vdW-DF2": 1.6, "optB88-vdW": 1.86, "spread": "0.26 eV (16%)"}, "vibrations": "calculated", "log10_rate_per_molecule_per_second": {"r²SCAN+rVV10": [-11.3, -7.4, -4.8], "rev-vdW-DF2": [-10.7, -6.9], "optB88-vdW": [-13.8, -9.4, -6.5]}}, "notes_on_the_results": {"doubts": ["The program warned of the cell with 4 molecules (density in vacuum).", "The program warned of the cell with 5 molecules (density in vacuum).", "The program warned of the cell with 6 molecules (density in vacuum).", "The program warned of the cell with 7 molecules (density in vacuum).", "The program warned of the cell with 8 molecules (density in vacuum).", "The program warned of the cell with 9 molecules (density in vacuum).", "The program warned of the layer with a hole (density in vacuum)."]}}, "SiO₂": {"form": "a layer of C₆H₆N from aniline, held by N–Si bonds, in place of some of the face's OH (aniline + OH* → C₆H₆N* + H₂O)", "molecules_in_the_cell": 5, "molecules_per_nm2": 3.4, "bonds_to_the_face": {"N–Si": {"mean_Å": 1.7}}, "hydrogen_bonds": {"the face's O–H to its N": {"for_each_molecule": 0.2, "mean_Å": 1.78}, "its N–H to the face's O": {"for_each_molecule": 0.2, "mean_Å": 2.17}}, "share_of_the_face_hidden_from_above": 0.81, "widest_opening_from_above_Å": 3.2, "widest_opening_with_one_missing_Å": 4.3, "energy_of_adding_the_first_eV": {"r²SCAN+rVV10": 0.11, "rev-vdW-DF2": 0.12, "optB88-vdW": -0.07, "HSE06-D3(BJ)": -0.05, "ωB97M-V": 0.0, "spread": "0.19 eV (173%)"}, "notes_on_the_results": {"doubts": ["By r²SCAN+rVV10 this form wouldn't be taken up in 100 s at 100 Pa and then stay for a second, between 100 and 300 °C, so the layer may not form.", "At 200 °C, with the inhibitor at 100 Pa and what it gives off at 0.1 Pa, this layer's free energy is about 0.4 eV a cell above that of a layer of 1 molecule, by r²SCAN+rVV10 and a lone molecule's thermal terms. So it would fill only with more of the inhibitor, or less of that gas."]}}}, "precursor_on_a_full_layer": {"SiO₂": "It wasn't calculated, since this layer isn't shown to stay at any of these temperatures, by any of the methods."}, "precursor_on_a_layer_with_one_molecule_missing": {"TiN(100)": {"cell": "1.78 nm², with 251 atoms in the slab and its layer, 2×2 k-points and a cutoff of 540 eV", "not_searched": ["No further reaction was searched, since in the learned potential the precursor reacts freely with the face itself.", "The products of scission of its Ru–O bond didn't keep their bonds as DFT relaxed them."], "whole_molecule": "No adsorbed state in which it stays whole is given.", "fastest_reaction_by_r²SCAN+rVV10_at_250_C": {"equation": "RuO₄ → its products* (Ru–O parted)", "doubts": ["Some of these results are doubtful; see the notes after them."], "sort": "the reaction of a pose as DFT relaxed it", "reaction_energy_eV": {"r²SCAN+rVV10": -6.69, "rev-vdW-DF2": -5.47, "optB88-vdW": -5.9, "spread": "1.22 eV (18%)"}, "vibrations": "estimated", "notes_on_the_results": {"doubts": ["No barrier was found on the path to its product, so its rate is an upper limit.", "That nothing hinders its way from the gas is the learned potential's finding alone."]}}, "notes_on_the_results": {"doubts": ["No sound bound state of the whole precursor was found, but a pose reacted as DFT relaxed it."]}}, "SiO₂": "It wasn't calculated, since this layer isn't shown to stay at any of these temperatures, by any of the methods."}, "run_times": {"about": "Measured hours of all the calculations that this pair draws on, most of which other records share. A card is a GPU.", "programs": ["dft", "dft", "PET-MAD-S 1.6.0", "simple-dftd3 1.7"], "r²SCAN+rVV10": {"core_hours": 965.5}, "rev-vdW-DF2": {"core_hours": 159.14}, "optB88-vdW": {"core_hours": 127.72}, "HSE06-D3(BJ)": {"core_hours": 2.69, "card_hours": 0.11}, "ωB97M-V": {"core_hours": 6.85, "card_hours": 0.21}, "searches, and other runs": {"core_hours": 598.86, "card_hours": 0.17}}}